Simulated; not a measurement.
{"formula": "MnRh6Cu", "space_group": "P4/mmm", "property": "magnetic ground state among collinear orders", "method": {"name": "r²SCAN", "program": "dft", "known_error": "On metals of V to Ni other than oxides and halides in our tests, it told rightly whether a magnet has a net moment or is an antiferromagnet in 82 of 96, made strong magnets' net moments 14% too large on average, and gave moments to 13 of 22 that have no magnetic order. Its competing phases and elements may have used any of our builds. Put on one zero, their energies agreed within 0.13 meV per atom in nine of ten, but about one magnetic run in fifty ended in another state."}, "notes": ["The moments are spins alone, and a site's is that within a sphere whose radius is about 0.4 of its atom's shortest bond.", "Plain r²SCAN's moments in the antiferromagnetic metals that we tested were about right where the measured ones are large, but 1 to 2 μB too high where those are about 2 μB or less. Plain r²SCAN also gives moments, small or large, to many metals that have no magnetic order."], "caution": "Some of these results are doubtful; see the notes after them.", "structure": {"cell": {"a": 3.784, "c": 7.538}, "sites": [["Mn", "1a", 0, 0, 0], ["Rh", "1c", 0.5, 0.5, 0], ["Rh", "1d", 0.5, 0.5, 0.5], ["Rh", "4i", 0, 0.5, 0.2509], ["Cu", "1b", 0, 0, 0.5]], "relaxed_in": "r²SCAN", "starting_structure": "a calculated one from the Alexandria database"}, "values": {"magnetic_order": "antiferromagnetic", "kind_of_order_is_decided_in_this_method": true, "net_moment_μB_per_formula_unit": 0.0, "site_moments_μB": {"Mn": [3.65, -3.65]}, "list_of_orders": [{"order": "the ground state's order (spins opposed in all of the Mn–Mn pairs at 3.77 Å and all at 7.59 Å)", "energy_meV_per_magnetic_atom": -45}, {"order": "spins opposed in all of the Mn–Mn pairs at 3.77 Å and none at 7.59 Å", "energy_meV_per_magnetic_atom": -43}, {"order": "spins opposed in half of the Mn–Mn pairs at 3.77 Å and all at 7.59 Å", "energy_meV_per_magnetic_atom": -39}, {"order": "spins opposed in half of the Mn–Mn pairs at 3.77 Å and none at 7.59 Å", "energy_meV_per_magnetic_atom": -32}, {"order": "parallel spins", "energy_meV_per_magnetic_atom": 0}]}, "ground_state": {"method": "r²SCAN", "program": "dft", "energy_above_hull_meV_per_atom": 61}, "notes_on_the_results": {"notes": ["By their coarse meshes of k-points, the list's energies can be several meV off.", "Spins are opposed in all of the Mn–Mn pairs at 3.78 Å and in none at 5.35 Å. The spins form alternating (111) layers, 2.5 Å apart.", "This is the lowest state found from six collinear starts. The list's distances and energies, per Mn, are from rougher runs with fewer k-points, on the structure relaxed from parallel spins. With the two compared states relaxed and with the full k-points, this state lies 44 meV per Mn below parallel spins. The list leaves out further states, from −21 up."]}}